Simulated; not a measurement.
{"formula": "MgMnInO4", "space_group": "P4_122", "property": "relaxed structure and formation energy", "method": {"name": "r²SCAN+U (U = 1.7 eV on Mn)", "program": "dft", "known_error": "On oxides and halides with a U in our tests, it missed measured formation enthalpies by 0.03 eV per atom and volumes by 1% on average. Its competing phases and elements may have used any of our builds. Put on one zero, their energies agreed within 0.13 meV per atom in nine of ten, but about one magnetic run in fifty ended in another state."}, "notes": ["A learned potential took the relaxation's first steps, and DFT finished it. No distortion of lower symmetry was looked for, except any that an order of spins or orbitals brings, so the crystal may be unstable against one.", "The hull is built from a list of measured and predicted phases of these elements, in the same method. Most of those were relaxed by a learned potential and then loosely by DFT, which in a few left the potential's cell as it was.", "The energies of the metals with a U, and of O₂, F₂ and Cl₂, each have a shift that is fitted to measured formation enthalpies.", "A label such as O1 counts that element's sites, in the structure's order.", "The formation energy is relative to hcp Mg, Mn's fitted energy, tetragonal In and O₂'s fitted energy.", "Our list of phases has no other structure of this formula, so none was compared.", "Its gap is called direct or indirect in the zone of the magnetic cell, which is twice as large as the crystal's primitive cell and folds its bands.", "In our tests on oxides, the gap in r²SCAN with a U missed measured ones by 0.5 eV on average, and was about as often too wide as too narrow.", "r²SCAN+U can choose the wrong magnetic order, or give one to a crystal that really has none."], "caution": "Some of these results are doubtful; see the notes after them.", "structure": {"cell": {"a": 6.05, "c": 9.06}, "sites": [["Mg", "4c", 0.243, 0.243, 0.375], ["Mn", "4a", 0, 0.2422, 0], ["In", "4b", 0.5, 0.2405, 0], ["O", "8d", 0.0185, 0.2301, 0.7551], ["O", "8d", 0.2325, 0.4773, -0.0023]], "relaxed_in": "r²SCAN+U (U = 1.7 eV on Mn)", "before_relaxation": {"source": "a calculated one from the Open Quantum Materials Database", "space_group": "P4_122", "cell": {"a": 6.071, "c": 8.924}, "sites": [["Mg", "4c", 0.244, 0.244, 0.375], ["Mn", "4a", 0, 0.2415, 0], ["In", "4b", 0.5, 0.2396, 0], ["O", "8d", 0.0161, 0.23, 0.7553], ["O", "8d", 0.2324, 0.478, 0.0004]]}}, "values": {"formation_energy_eV_per_atom": -2.235, "energy_above_hull_meV_per_atom": 62, "band_gap_eV": 1.39, "gap_is_direct": true, "least_direct_gap_eV": 1.39, "density_g_per_cm3": 5.17, "volume_Å3_per_atom": 11.84, "magnetic_order": "antiferromagnetic", "kind_of_order_is_decided_in_this_method": true, "net_moment_μB_per_formula_unit": 0.0, "dimensions_of_bonding": 3, "is_polar": false, "nearest_neighbours_Å": {"Mn–O": 1.94, "Mg–O": 1.97, "In–O": 2.11}, "neighbours": {"Mg": "4 O (2 at 1.97 and 2 at 2.05 Å) [MgO₄ tetrahedron]", "Mn": "6 O (2 at 1.94, 2 at 2.00 and 2 at 2.22 Å) [MnO₆ octahedron, uneven bonds, angles 85 to 94°]", "In": "6 O (2 at 2.11, 2 at 2.16 and 2 at 2.25 Å) [InO₆ octahedron, angles 81 to 101°]", "O1": "2 Mn at 1.94 and 2.22 Å, 1 Mg at 1.97 Å and 1 In at 2.11 Å", "O2": "1 Mn at 2.00 Å, 1 Mg at 2.05 Å and 2 In at 2.16 and 2.25 Å"}, "shortest_distances_of_other_pairs_Å": {"Mn–In": 3.02, "Mn–Mn": 3.07, "In–In": 3.17, "Mg–Mn": 3.47, "Mg–In": 3.5, "Mg–Mg": 3.71}, "lowest_mixture_of_other_formulas": [{"formula": "In2O3", "space_group": "Ia-3", "share_of_atoms": 0.357, "formation_energy_eV_per_atom": -1.94, "structure_is_from": "the Materials Project"}, {"formula": "Mg6MnO8", "space_group": "Fm-3m", "share_of_atoms": 0.268, "formation_energy_eV_per_atom": -2.85, "structure_is_from": "the Materials Project"}, {"formula": "MgMn2O4", "space_group": "I4_1/amd", "share_of_atoms": 0.25, "formation_energy_eV_per_atom": -2.335, "structure_is_from": "the Materials Project"}, {"formula": "Mn3O4", "space_group": "I4_1/amd", "share_of_atoms": 0.125, "formation_energy_eV_per_atom": -2.061}], "energy_above_that_mixture_meV_per_atom": 62}, "notes_on_the_results": {"notes": ["Through its 4 O, Mg shares corners with 6 Mn and 6 In. Through its 6 O, Mn shares edges with 2 Mn and 4 In, and corners with 6 Mg. Through its 6 O, In shares edges with 4 Mn and 2 In, and corners with 6 Mg.", "Occupations of the d shells' natural orbitals, out of 1 for each spin, with U = 1.7 eV on Mn: Mn, majority 1.00 × 3, 0.99, 0.46 and minority 0.24, 0.15, 0.07, 0.06 × 2.", "The electrons with a U may settle in several states, and this is the lowest that a search found in this cell."]}, "run_times": {"relaxation_and_ground_state": ["The learned potential PET-OMat, first guess at the structure, which DFT may not use (28 atoms): 10 s on 4 vCPUs (AMD EPYC).", "r²SCAN+U single point, 7 runs (spin-polarised): from 21 s (28 atoms, 32 k-points, light settings) to 36 s (28 atoms, 36 k-points) on 4 vCPUs, summing to 3.5 min.", "r²SCAN+U single point, 9 runs (spin-polarised): from 12 s (56 atoms, 16 k-points, light settings) to 51 s (56 atoms, 54 k-points) on 16 vCPUs, summing to 4.0 min.", "r²SCAN+U search for the lowest filling of the orbitals, 2 runs (spin-polarised, light settings): 25 s (56 atoms, 4 k-points) and 52 s (28 atoms, 8 k-points) on 4 vCPUs (AMD EPYC).", "r²SCAN+U relaxation, 3 runs (spin-polarised): from 30 s (28 atoms, 64 k-points, 6 steps) to 79 s (28 atoms, 108 k-points, 5 steps) on 16 vCPUs (AMD EPYC), summing to 2.5 min.", "r²SCAN+U single point with band energies, 3 runs (56 atoms, 54 k-points, spin-polarised): from 52 s (bands at 9 k-points) to 2.1 min (bands at 53 k-points) on 16 vCPUs (AMD EPYC), summing to 4.6 min.", "Together these used 3.3 vCPU-hours."]}}